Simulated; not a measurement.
{"formula": "Ba2NdMoO6", "space_group": "C2/m", "property": "electric field gradients and quadrupole couplings", "method": {"name": "r²SCAN+U (U = 2.7 eV on Mo)", "program": "our DFT code", "known_error": "In our tests on 74 crystals, none a known magnet or with a U, 83 quadrupole couplings lay typically 10% from the measured ones, but small ones can be far off, and in four salts with nearly degenerate d orbitals Fe's Mössbauer splittings were mostly 1.6 to 3 times too large."}, "notes": ["The gradients are for atoms at rest. Vzz is the tensor's principal value of largest size. A coupling is the size of eQVzz/h, for the isotope's tabulated quadrupole moment Q (Stone, IAEA, INDC(NDS)-0833, 2021). A site's number counts its element's sites in the structure's order.", "The gradients are those of the magnetic state, whose order, uneven filling of the orbitals or slight distortion can give a site a gradient or an asymmetry that the structure's symmetry forbids. Where it makes a site's atoms differ, the largest is given. An NQR line leaves out the hyperfine field of that order, which would split it.", "Any hyperfine field from the 4f moments of Nd is left out.", "The remaining notes are on the crystal's structure and ground state.", "A measured crystal that otherwise matches it is reported with a distortion to a lower symmetry, which the calculated one lacks.", "Nd is calculated as trivalent, with its 4f electrons held in the core, so their moment and levels are left out. Its PAW file is pslibrary's, regenerated with an added f projector that was set by agreement with VASP.", "The gap in r²SCAN+U may be too narrow, but a U on Mo or W can also open a gap in a crystal that is really a metal.", "r²SCAN+U can choose the wrong magnetic order, or give one to a crystal that really has none.", "A U can give moments to a compound with one d electron that really has none, as it does the metal SrVO₃, and VO₂, whose ions really pair.", "With a U, an order of the d orbitals can distort a crystal far more than it really does."], "caution": "Some of these results are doubtful; see the notes after them.", "structure": {"cell": {"a": 8.408, "b": 8.701, "c": 5.994, "beta": 134.44}, "sites": [["Ba", "4g", 0, 0.2523, 0], ["Nd", "2c", 0, 0, 0.5], ["Mo", "2d", 0, 0.5, 0.5], ["O", "4h", 0, 0.2675, 0.5], ["O", "4i", 0.2328, 0, 0.4121], ["O", "4i", 0.3131, 0, 0.037]], "relaxed_in": "r²SCAN+U (U = 2.7 eV on Mo)", "starting_structure": "a calculated one from the Materials Project"}, "values": {"sites": {"Ba": {"Vzz_1e21_V_per_m2": -5.98, "asymmetry": 0.85, "isotope": "137Ba", "quadrupole_coupling_size_MHz": 34.1, "highest_NQR_line_MHz": 19.0}, "Nd": {"Vzz_1e21_V_per_m2": null}, "Mo": {"Vzz_1e21_V_per_m2": 7.09, "asymmetry": 0.18, "isotope": "95Mo", "quadrupole_coupling_size_MHz": 3.77, "highest_NQR_line_MHz": 1.12}, "O1": {"Vzz_1e21_V_per_m2": -1.95, "asymmetry": 0.17, "Vzz_axis": "at 90° to its shortest bond (to Mo)", "isotope": "17O", "quadrupole_coupling_size_MHz": 1.2, "highest_NQR_line_MHz": 0.359}, "O2": {"Vzz_1e21_V_per_m2": -0.74, "asymmetry": 0.55, "Vzz_axis": "at 26° to its shortest bond (to Mo)", "isotope": "17O", "quadrupole_coupling_size_MHz": 0.461, "highest_NQR_line_MHz": 0.131}, "O3": {"Vzz_1e21_V_per_m2": 1.95, "asymmetry": 0.97, "isotope": "17O", "quadrupole_coupling_size_MHz": 1.21, "highest_NQR_line_MHz": 0.32}}}, "ground_state": {"method": "r²SCAN+U", "program": "our DFT code", "energy_above_hull_meV_per_atom": 5, "magnetic_order_without_4f_moments": "antiferromagnetic"}, "notes_on_the_results": {"notes": ["In 10²¹ V/m², Vzz comes out as +5.35 (asymmetry 0.07) at Nd. That isn't given as a value, since the 4f electrons are frozen as a round shell, which leaves out their own gradient.", "By Löwdin's projections, O1's p orbital along the axis of Vzz holds 1.70 electrons, and the two across it 1.64 each on average; O2's p orbital along the axis of Vzz holds 1.64 electrons, and the two across it 1.65 each on average; O3's p orbital along the axis of Vzz holds 1.62 electrons, and the two across it 1.68 each on average. These counts move charge from anions to cations, so they compare only between sites with like neighbours, and to about 0.03 electron. In our tests an imbalance of under 0.2 electron followed the gradient poorly.", "Where the asymmetry is near 1, Vzz's sign and axis say little.", "The remaining notes are on the crystal's structure and ground state.", "The crystal's relaxation began in space group I4/m with 10 atoms in the primitive cell, and didn't keep that symmetry.", "The electrons with a U may settle in several states, and this is the lowest that a search found in this cell."]}, "run_times": {"this_property": ["Our DFT code, r²SCAN+U single point with electric field gradients (20 atoms, 147 k-points, spin-polarised): 45 s on 16 vCPUs (AMD EPYC).", "Our DFT code, r²SCAN+U single point (20 atoms, 147 k-points, spin-polarised): 48 s on 16 vCPUs (AMD EPYC).", "Together these used 25 vCPU-minutes."]}}